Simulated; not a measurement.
{"formula": "Sn2TeSe", "space_group": "R-3m", "property": "Bader charges", "method": {"name": "r²SCAN+rVV10, with Bader's analysis of the density", "program": "our DFT code", "known_error": "In our tests on over 100 crystals, our DFT code's and VASP's mean charges of an element differed by 0.01 e in the median, and by about 0.3 e at most, in perchlorates, where our DFT code's match a calculation with all the electrons."}, "notes": ["A Bader charge is not an oxidation state: in a salt it's usually smaller, and in an alloy it also counts how the atoms share the space.", "Our own script averages the atoms' charges, and gives any maximum of the density on a bond between two like atoms of a non-metal or metalloid to those atoms.", "Electrons between the atoms, as in an electride, count as an atom's unless the density has a maximum there.", "The values leave out spin–orbit coupling.", "The remaining notes are on the crystal's structure and ground state.", "The ground state's two gaps alone don't show whether spin–orbit coupling has inverted the bands."], "caution": "The crystal's structure or ground state is in some doubt; see the notes after the results.", "values": {"mean_charges_e": {"Sn": 0.8, "Te": -0.71, "Se": -0.9}, "mean_basin_volumes_Å3": {"Sn": 24.6, "Te": 37.0, "Se": 30.4}}, "structure": {"cell": {"a": 4.359, "c": 21.273}, "sites": [["Sn", "6c", 0, 0, 0.2445], ["Te", "3a", 0, 0, 0], ["Se", "3b", 0, 0, 0.5]], "relaxed_in": "r²SCAN+rVV10", "starting_structure": "a calculated one from the Alexandria database"}, "ground_state": {"method": "r²SCAN+rVV10", "program": "our DFT code", "energy_above_hull_meV_per_atom": 31, "magnetic_order": "none"}, "notes_on_the_results": {"notes": ["The remaining notes are on the crystal's structure and ground state.", "The ground state's bands, in r²SCAN+rVV10, touch or overlap only slightly, and that functional can close a real gap."]}, "run_times": {"this_property": ["Our DFT code, r²SCAN+rVV10 single point with Bader charges (4 atoms, 392 k-points): 9 s on 4 vCPUs (AMD EPYC)."]}}